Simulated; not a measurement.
{"formula": "CoPdO2", "space_group": "R-3m", "property": "the elastic constants, and the bulk, shear and Young's moduli", "method": {"name": "small strains, starting from the crystal as relaxed in optB88-vdW", "program": "VASP 6.6.1", "run_in": "optB88-vdW", "as_run": ["VASP strained the relaxed crystal, in optB88-vdW."], "in_general": "The cell is strained slightly along each independent direction, its atoms are relaxed, and the elastic constants are read from the stresses, in the ground state's own method and magnetic order. The moduli are Hill's means for a dense polycrystal at 0 K. They say how a perfect crystal gives at first, and nothing of when it yields or breaks. Our DFT code, VASP or ABINIT gives the forces and stresses, and our own scripts fit the constants to them. Outside our DFT code they also relax the atoms, and they correct VASP's stress for its cutoff."}, "notes": ["VASP strained the relaxed crystal, in optB88-vdW."], "values": {"bulk_modulus_in_GPa": 210, "shear_modulus_in_GPa": 87, "Young's_modulus_in_GPa": 230}, "structure": {"cell": {"a": 2.852, "c": 17.855}, "sites": [["Co", "3a", 0, 0, 0], ["Pd", "3b", 0, 0, 0.5], ["O", "6c", 0, 0, 0.3873]], "relaxed_in": "optB88-vdW", "starting_structure": "a calculated one from the Materials Project"}, "notes_on_the_results": {"notes": ["Elastic constants in GPa (atoms relaxed under strains of about 2%, x along a and y in the plane of a and b): C₁₁ = 316, C₁₂ = 122, C₁₃ = 133, C₃₃ = 530, C₄₄ = 57.9, C₁₄ = −4.9.", "A polycrystal, by Hill's mean: bulk modulus 210 GPa, shear modulus 87.5 GPa, Young's modulus 230 GPa, Poisson's ratio 0.32."]}, "run_times": {"this_calculation": ["The learned potential PET-OMat, finite-difference Hessian to precondition DFT's relaxation, 4 runs (4 atoms): 10 s each on 4 vCPUs (AMD EPYC), summing to 40 s.", "VASP, optB88-vdW relaxation in a fixed cell for the elastic constants, 4 runs (4 atoms, 26×26×26 k-mesh, 3 steps): 2.1 to 2.4 h each on 16 vCPUs, summing to 8.8 h.", "Together these used 141 vCPU-hours."]}}